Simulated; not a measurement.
{"material": "amorphous Si₂₃Sb₅S₆₂Te₁₀", "family": "infrared chalcogenide glasses", "design": {"base": "S", "second": "Te", "second_percent": 10, "third": "Si", "third_percent": 23, "fourth": "Sb", "fourth_percent": 5}, "nominal_atomic_percent": {"S": 62.0, "Sb": 5.0, "Si": 23.0, "Te": 10.0}, "method": "One cell of this glass, which learned potentials quenched from the melt and DFT then relaxed. One cell's values scatter about the glass's. The melts were cooled under a load, which was chosen to bring six trial glasses near their measured densities. So fast a quench leaves more disorder than a real glass has, and the composition may really crystallise or unmix. VASP then calculated the cells in r²SCAN+rVV10 at one k-point, without spin. A cell counts as relaxed if no force is over 0.15 eV/Å. A learned potential proposes how the ions follow a strain or a field, and directions in which it slides are pinned. That can leave one cell's modulus a fifth too high. The moduli are Voigt's averages, an upper bound. Neighbours are counted within 0.4 Å of the sum of their covalent radii but not across four-membered rings, and their means are over the atoms. The mean bond length averages each kind of bond's median. The formation energy is from the elements' crystals and molecules, whose runs had their own cutoff and k-meshes, with no correction. The electrons' responses are plain r²SCAN's. The spectrum is of independent electrons on a finer mesh, with the empty bands raised by HSE06's shift. Tauc's line is fitted where α is 100,000 to 400,000 per cm. The index is at 1550 nm, from that spectrum alone. The index leaves out the defects' absorption, below the Tauc gap or under 0.25 eV in r²SCAN. A nearly gapless cell's index can be a fifth from the others'.", "check_against_measurements": {"summary": "Against measurements on chalcogenide films and glasses, this method's mean error, and its root-mean-square error in a change, were: density 3% low and 4% (32 cases, and 1 with no value); Young's modulus 14% low and 20% (32 cases); index 7% high and 11% (18 cases); dielectric constant κ 4% high and 24% (8 cases, and 2 with no value); Tauc gap 22% low and 29% (27 cases). Over amorphous materials of all sorts, they were 1% high and 2% for 50 bond lengths, and 1% high and 13% for 53 coordination numbers. Between like materials the Tauc gap did no better than predicting no change. There were too few cases to judge dielectric constant κ. No formation energy or thermal conductivity was compared.", "properties": {"density": {"bar": "met", "least_change_taken_as_resolved": "10%"}, "Young's modulus": {"bar": "missed, with an error in a change of 20%, against a bar of 13% and 44% for predicting no change", "least_change_taken_as_resolved": "22%"}, "refractive index": {"bar": "missed, with an error in a change of 11%, against a bar of 3.5% and 22% for predicting no change", "least_change_taken_as_resolved": "13%"}, "mean bond length": {"bar": "missed, with an error in a change of 2.7% among films, against a bar of 2% and 22% for predicting no change", "least_change_taken_as_resolved": "4%"}, "mean coordination number": {"bar": "missed, with an error in a change of 13% (15% among films), against a bar of 10% and 69% for predicting no change", "least_change_taken_as_resolved": "17%"}}, "failed": {"Tauc gap, between like materials": "an error in a change of 29%, against a bar of 9% and 24% for predicting no change"}}, "atoms_in_the_cell": {"S": 63, "Sb": 6, "Si": 23, "Te": 10}, "density_g_per_cm3": 2.654, "youngs_modulus_gpa": 10.72, "mean_coordination": 2.529, "mean_bond_length_angstrom": 2.237, "formation_energy_ev_per_atom": -0.449, "bulk_modulus_gpa": 9.662, "shear_modulus_gpa": 4.076, "failures": [], "structure_from_the_learned_potential": {"cubic_cell_side_angstrom": 14.386, "positions_angstrom": {"S": [[8.42, 0.423, 7.875], [2.757, 2.964, 2.846], [5.654, 4.897, 12.41], [8.459, 0.679, 0.964], [7.979, 0.34, 4.345], [9.209, 5.165, 5.536], [8.082, 12.708, 11.9], [9.282, 6.618, 10.832], [0.887, 1.105, 14.363], [12.064, 8.071, 5.628], [13.702, 0.723, 9.715], [4.716, 5.576, 1.418], [11.632, 5.604, 3.064], [6.612, 2.027, 10.587], [5.866, 6.985, 8.548], [6.92, 11.966, 2.73], [11.79, 0.184, 1.83], [12.254, 8.574, 1.957], [11.269, 3.194, 0.534], [4.085, 10.262, 4.136], [9.396, 12.124, 6.351], [5.393, 0.409, 10.674], [7.932, 1.858, 12.184], [8.627, 9.35, 9.109], [6.722, 9.728, 6.152], [2.671, 0.808, 8.641], [10.7, 2.48, 4.051], [12.604, 4.559, 6.261], [4.989, 2.305, 0.206], [4.654, 0.039, 2.916], [11.174, 12.875, 9.37], [7.916, 4.302, 0.759], [13.864, 3.091, 2.828], [9.395, 8.338, 3.625], [4.512, 10.854, 0.511], [5.885, 12.939, 6.04], [13.578, 13.384, 4.307], [14.216, 12.237, 7.741], [4.216, 1.922, 5.913], [5.271, 6.778, 5.019], [0.709, 10.477, 4.996], [3.099, 5.362, 7.262], [3.013, 8.596, 7.0], [2.367, 2.481, 11.641], [14.286, 7.149, 13.551], [1.569, 11.176, 13.209], [2.519, 13.21, 5.628], [6.123, 3.235, 3.462], [1.382, 9.284, 1.65], [13.774, 3.625, 12.196], [11.767, 0.389, 6.787], [1.861, 12.556, 2.036], [14.333, 7.063, 7.886], [0.527, 3.764, 8.799], [6.97, 9.621, 10.351], [6.418, 8.692, 2.562], [0.845, 6.554, 4.801], [6.9, 7.456, 13.839], [1.893, 4.565, 0.049], [3.354, 7.608, 13.41], [1.907, 5.855, 10.952], [9.39, 5.237, 12.433], [0.54, 1.614, 6.317]], "Sb": [[7.818, 7.846, 7.303], [9.902, 8.58, 1.207], [6.515, 12.666, 9.922], [1.025, 1.198, 2.509], [10.706, 0.951, 14.142], [14.275, 11.223, 2.795]], "Si": [[2.357, 10.893, 0.809], [13.472, 6.514, 6.01], [1.012, 3.914, 10.833], [5.329, 10.524, 2.434], [6.242, 13.538, 4.001], [10.207, 13.624, 7.64], [4.377, 1.992, 3.782], [11.387, 7.643, 3.671], [5.935, 3.835, 1.422], [2.5, 0.738, 6.505], [7.496, 5.44, 13.367], [12.848, 13.752, 8.317], [0.451, 12.471, 5.677], [1.087, 2.918, 13.321], [7.894, 13.626, 6.171], [5.013, 6.38, 13.832], [0.742, 1.673, 8.445], [1.731, 6.913, 6.728], [11.981, 2.269, 2.34], [4.443, 6.99, 6.994], [11.066, 4.461, 4.755], [1.733, 6.205, 13.056], [5.64, 8.824, 4.56]], "Te": [[6.588, 0.622, 13.853], [10.803, 5.665, 9.198], [12.004, 11.429, 13.646], [11.206, 9.198, 12.101], [13.595, 8.107, 11.398], [4.155, 11.429, 10.702], [2.751, 13.135, 12.377], [7.865, 10.361, 12.523], [9.178, 4.029, 7.676], [9.718, 11.414, 0.801]]}}, "structure_relaxed_by_dft": {"cubic_cell_side_angstrom": 14.298, "positions_angstrom": {"S": [[8.358, 0.403, 7.831], [2.725, 2.985, 2.909], [5.57, 4.888, 12.334], [8.36, 0.654, 0.957], [7.917, 0.34, 4.307], [9.066, 5.096, 5.532], [8.091, 12.744, 11.872], [9.192, 6.684, 10.755], [0.91, 1.045, 14.298], [12.016, 8.038, 5.625], [13.565, 0.747, 9.648], [4.684, 5.559, 1.435], [11.482, 5.598, 3.063], [6.518, 2.056, 10.543], [5.911, 6.948, 8.493], [6.855, 11.9, 2.674], [11.697, 0.158, 1.825], [12.171, 8.521, 1.94], [11.19, 3.176, 0.534], [4.039, 10.155, 4.056], [9.307, 12.017, 6.296], [5.354, 0.404, 10.644], [7.885, 1.844, 12.073], [8.673, 9.309, 9.058], [6.66, 9.686, 6.1], [2.639, 0.728, 8.59], [10.603, 2.456, 4.043], [12.492, 4.528, 6.249], [4.951, 2.299, 0.199], [4.605, 0.072, 2.871], [11.104, 12.707, 9.298], [7.88, 4.279, 0.729], [13.764, 3.067, 2.818], [9.336, 8.391, 3.664], [4.453, 10.775, 0.446], [5.808, 12.856, 5.979], [13.479, 13.321, 4.287], [14.207, 12.199, 7.715], [4.227, 1.895, 5.915], [5.271, 6.724, 4.972], [0.676, 10.387, 4.964], [3.139, 5.307, 7.239], [3.024, 8.534, 6.964], [2.418, 2.447, 11.568], [14.105, 6.945, 13.482], [1.493, 11.125, 13.084], [2.513, 13.129, 5.525], [6.111, 3.229, 3.451], [1.308, 9.216, 1.573], [13.711, 3.535, 12.111], [11.69, 0.345, 6.736], [1.853, 12.467, 2.022], [14.273, 6.99, 7.888], [0.585, 3.734, 8.737], [7.01, 9.72, 10.238], [6.4, 8.632, 2.491], [0.847, 6.469, 4.796], [6.821, 7.457, 13.714], [1.909, 4.474, 0.077], [3.268, 7.58, 13.393], [1.938, 5.809, 10.929], [9.299, 5.26, 12.313], [0.553, 1.611, 6.259]], "Sb": [[7.838, 7.835, 7.225], [9.804, 8.519, 1.233], [6.52, 12.532, 9.861], [1.021, 1.188, 2.536], [10.609, 0.933, 14.06], [14.165, 11.143, 2.748]], "Si": [[2.308, 10.828, 0.76], [13.4, 6.462, 6.012], [1.045, 3.87, 10.775], [5.282, 10.447, 2.364], [6.18, 13.462, 3.952], [10.13, 13.496, 7.588], [4.364, 2.003, 3.782], [11.303, 7.639, 3.678], [5.905, 3.823, 1.404], [2.499, 0.714, 6.457], [7.418, 5.443, 13.269], [12.762, 13.64, 8.271], [0.451, 12.386, 5.624], [1.108, 2.844, 13.239], [7.817, 13.528, 6.121], [4.95, 6.367, 13.761], [0.737, 1.643, 8.389], [1.749, 6.843, 6.711], [11.885, 2.24, 2.332], [4.466, 6.942, 6.958], [10.946, 4.436, 4.752], [1.697, 6.128, 13.032], [5.628, 8.764, 4.496]], "Te": [[6.536, 0.605, 13.717], [10.704, 5.672, 9.154], [12.029, 11.416, 13.68], [11.264, 9.235, 12.012], [13.621, 8.088, 11.376], [4.128, 11.315, 10.58], [2.646, 13.038, 12.166], [7.972, 10.403, 12.509], [9.111, 3.981, 7.677], [9.639, 11.37, 0.785]]}}, "run_times": ["melt and quench on a learned NEP in LAMMPS, and an anneal on PET-MAD-S 1.6, 6 runs (98 to 102 atoms): 1,040 to 1,114 s each on 4 vCPUs (AMD EPYC).", "r²SCAN+rVV10 relaxation in VASP, 6 runs (98 to 102 atoms): 471 to 2,121 s each on 16 vCPUs (AMD EPYC, Intel Xeon).", "r²SCAN response to a field in VASP, with no result: 127 s on 16 vCPUs (AMD EPYC).", "r²SCAN+rVV10 elastic constants in VASP, 5 runs (98 to 102 atoms): 1,066 to 2,090 s each on 16 vCPUs (AMD EPYC, Intel Xeon).", "HSE06 levels in VASP, 4 runs (98 to 102 atoms): 151 to 1,943 s each on 16 vCPUs (AMD EPYC, Intel Xeon).", "r²SCAN optical spectrum in VASP, 4 runs (98 to 102 atoms): 403 to 732 s each on 16 vCPUs (AMD EPYC, Intel Xeon).", "r²SCAN response to a field in VASP, 3 runs (98 to 102 atoms): 1,839 to 3,712 s each on 16 vCPUs (AMD EPYC, Intel Xeon).", "r²SCAN+rVV10 force constants in VASP, with no result, 2 runs: 332 to 347 s each on 16 vCPUs (AMD EPYC, Intel Xeon).", "r²SCAN+rVV10 elastic constants in VASP, with no result: 355 s on 16 vCPUs (AMD EPYC).", "r²SCAN+rVV10 force constants in VASP (98 atoms): 1,043 s on 16 vCPUs (AMD EPYC)."]}